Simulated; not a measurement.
{"reaction": "[ZnCl(OiPr)]2 → 2 ZnCl(OiPr)", "what": "Splitting the dimer of chloro(isopropoxo)zinc, in the gas", "ligands": {"OiPr": "isopropoxo"}, "about": "Each species is calculated as one uncharged molecule in vacuum, in its lowest form found, whatever its form in a real solid, liquid or vapour. Molecules are chosen to fill series, and some have never been made.", "series": ["Splitting the dimer of Zn(OiPr)Z, in the gas", "Splitting the dimer of ZnClZ, in the gas"], "method": {"program": "The DFT code, in Gaussian basis sets, with all electrons and scalar relativity (X2C).", "structures": "Shapes, conformers and spins were searched with the learned potential OrbMol-v2. The lowest few of each spin were then relaxed in PBE0-D3(BJ), which also gave the harmonic vibrations. That used x2c-TZVPPall on C and H, and the energies' basis on other atoms.", "energies": "Single points on those structures, each with a search for lower electronic states, in x2c-TZVPPall (quadruple zeta from K on) with added diffuse functions, and with no counterpoise correction. Open shells are unrestricted, and so is a singlet where that lowers it. Each species has the spin that is lowest in ωB97M-V, which is the main method. ωB97M(2) is a double hybrid.", "CCSD(T)": "On restricted Hartree–Fock orbitals, in x2c-TZVPPall, plus MP2's change on going to x2c-QZVPPall with added diffuse functions. Hf to Hg instead have cc-pwCVTZ-PP and cc-pwCVQZ-PP, with core potentials. The valence is correlated, with any shells just under it, and the rest is frozen. It isn't extrapolated to a complete basis.", "thermal_terms": "An ideal gas at 1 bar, of rigid rotors with PBE0-D3(BJ)'s unscaled harmonic vibrations. The entropy of modes under about 100 cm⁻¹ is damped by Grimme's formula. Only one conformer counts, so entropies and free energies of floppy molecules are rough. All the methods share these terms, and the spin–orbit shift.", "charges_and_bond_orders": "Intrinsic charges and spin populations come from the DFT code's own form of intrinsic atomic orbitals, and bond orders are Wiberg–Mayer indices in similar orbitals.", "spin_orbit_coupling": "Only degenerate radicals' first-order lowering is counted, from their PBE0 orbitals, or for a free atom from the DFT code's built-in PBE atom."}, "check_against_measurements": "This reaction counts as unchecked, as the check had too few cases like it. On 20 measured enthalpies of splitting dimers (halides of Li, Na, K, Al, Ga, In, Sn and Fe, and Al2Me6), ωB97M-V is off by a mean of 5 kJ/mol (3.1%), and passes the marks that were set beforehand.", "check_of_the_search": "Of 139 random reactions that were searched again, with 2.5 times the effort and other random starts, 0 of 263 species and 2 of 32 saddles came out over 4 kJ/mol lower. The largest fall in a barrier was 41 kJ/mol (13%). The reaction enthalpies moved by a mean of 0.1 kJ/mol (0.04%). That leaves out 1 whose repeat hadn't ended.", "products_less_reactants": {"enthalpy_at_298_K_kJ_per_mol": {"ωB97M-V": 190.9, "PBE0-D3(BJ)": 184.8, "r²SCAN-D4": 185.5, "ωB97M(2)": 193.1, "CCSD(T)": 208.5}, "agreement": "The 5 values agree on its sign. They span 24 kJ/mol, or 12% of ωB97M-V's.", "its_parts_kJ_per_mol": {"ωB97M-V electronic energy": 198.2, "spin–orbit shift": 0.0, "PBE0-D3(BJ) zero-point energy": -5.3, "heating to 298 K": -2.0}, "PBE0-D3(BJ)_entropy_at_298_K_J_per_mol_K": 177, "ωB97M-V_Gibbs_energy_at_1_bar_kJ_per_mol": {"298 K": 138, "500 K": 99, "700 K": 60}, "D3(BJ)_dispersion's_part_of_PBE0's_value_kJ_per_mol": 21.2}, "ceilings_on_the_rate": {"method": "A rough ceiling, as no path was searched: the equilibrium constant, times the rate at which the two products would rejoin if every collision of hard spheres 5 Å across did so, and at most kT/h. A barrier to rejoining, a change of spin or the need to line up makes the real rate lower, perhaps by powers of ten. It's the forward rate alone, in the high-pressure limit, so a small molecule at a reactor's pressure can be far slower, and a surface far faster. The rates aren't checked against measurements, and an error of 10 kJ/mol changes one 8-fold at 300 °C. The methods share their entropies, whose error can be tenfold too, and isn't in the spread.", "200 °C": {"log10_of_the_rate_per_s": {"ωB97M-V": -2.2, "PBE0-D3(BJ)": -1.5, "r²SCAN-D4": -1.6, "ωB97M(2)": -2.4, "CCSD(T)": -4.1}, "spread_across_methods_in_powers_of_ten": 2.6, "in_ωB97M-V": {"set_by": "the products' parting", "ΔH_kJ_per_mol": 188, "log10_of_the_prefactor_of_exp(−ΔH/RT)_per_s": 18.6}}, "300 °C": {"log10_of_the_rate_per_s": {"ωB97M-V": 1.6, "PBE0-D3(BJ)": 2.1, "r²SCAN-D4": 2.1, "ωB97M(2)": 1.4, "CCSD(T)": 0.0}, "spread_across_methods_in_powers_of_ten": 2.2, "in_ωB97M-V": {"set_by": "the products' parting", "ΔH_kJ_per_mol": 187, "log10_of_the_prefactor_of_exp(−ΔH/RT)_per_s": 18.6}}, "400 °C": {"log10_of_the_rate_per_s": {"ωB97M-V": 4.2, "PBE0-D3(BJ)": 4.6, "r²SCAN-D4": 4.6, "ωB97M(2)": 4.0, "CCSD(T)": 2.8}, "spread_across_methods_in_powers_of_ten": 1.8, "in_ωB97M-V": {"set_by": "the products' parting", "ΔH_kJ_per_mol": 185, "log10_of_the_prefactor_of_exp(−ΔH/RT)_per_s": 18.5}}}, "species": [{"species": "[ZnCl(OiPr)]2", "name": "chloro(isopropoxo)zinc dimer", "formula": "C6H14Cl2O2Zn2", "spin": "singlet", "starts_relaxed": {"by the learned potential": 64, "by DFT, until clearly higher": 3}, "in_PBE0-D3(BJ)": {"bonds_to_the_centre": [{"ligand": "Cl", "count": 2, "distances_Å": {"Zn–Cl": 2.102}, "bond_order": 0.49, "relaxed_force_constant_N_per_m": 236, "ligand's_intrinsic_charge_e": -0.69}, {"ligand": "OiPr", "count": 2, "binds": "bridging", "distances_Å": {"Zn–O": [1.914, 1.926]}, "sum_of_those_bonds'_orders": 0.49, "ligand's_intrinsic_charge_e": -0.73}], "angles_degrees": {"Cl–Zn–O": [136, 142], "O–Zn–O": [83]}, "distance_between_the_centres_Å": 2.872, "bond_order_between_the_centres": 0.0, "centre's_charge_e": {"intrinsic": 1.43, "Bader": 1.23}, "dipole_moment_D": 0.06, "highest_filled_level_eV": -8.12, "orbital_gap_eV": 6.99, "zero_point_energy_kJ_per_mol": 524.8, "entropy_at_298_K_J_per_mol_K": 583, "strongest_harmonic_infrared_bands_[cm⁻¹,km/mol]": [[616, 164], [998, 227], [1153, 249], [3120, 77], [3132, 83]], "atoms_Å": "Zn 0.000 0.000 0.000; Cl 0.258 0.427 2.042; C 3.199 -0.569 -0.719; C 2.212 -1.306 -1.598; C 2.077 -2.765 -1.217; O 0.945 -0.663 -1.527; H 3.272 0.478 -1.016; H 4.191 -1.016 -0.793; H 2.887 -0.612 0.328; H 2.545 -1.240 -2.641; H 1.357 -3.270 -1.864; H 1.741 -2.858 -0.181; H 3.034 -3.283 -1.310; Zn -0.583 -0.834 -2.686; Cl -0.953 -1.684 -4.572; C -3.553 0.608 -2.292; C -2.857 0.237 -1.002; C -3.431 -1.016 -0.375; O -1.466 0.069 -1.247; H -3.116 1.511 -2.721; H -4.615 0.789 -2.121; H -3.463 -0.201 -3.024; H -2.957 1.067 -0.292; H -2.907 -1.261 0.552; H -3.338 -1.861 -1.063; H -4.489 -0.885 -0.139"}}, {"species": "ZnCl(OiPr)", "name": "chloro(isopropoxo)zinc", "formula": "C3H7ClOZn", "spin": "singlet", "starts_relaxed": {"by the learned potential": 32, "by DFT, until clearly higher": 2}, "in_PBE0-D3(BJ)": {"bonds_to_the_centre": [{"ligand": "Cl", "count": 1, "distances_Å": {"Zn–Cl": 2.068}, "bond_order": 0.51, "relaxed_force_constant_N_per_m": 266, "ligand's_intrinsic_charge_e": -0.67}, {"ligand": "OiPr", "count": 1, "distances_Å": {"Zn–O": 1.759}, "bond_order": 0.48, "relaxed_force_constant_N_per_m": 353, "ligand's_intrinsic_charge_e": -0.69}], "angles_degrees": {"Cl–Zn–O": [175]}, "centre's_charge_e": {"intrinsic": 1.37, "Bader": 1.16}, "dipole_moment_D": 2.02, "highest_filled_level_eV": -7.74, "orbital_gap_eV": 6.62, "zero_point_energy_kJ_per_mol": 259.7, "entropy_at_298_K_J_per_mol_K": 380, "strongest_harmonic_infrared_bands_[cm⁻¹,km/mol]": [[637, 52], [1009, 67], [1195, 105], [3024, 52], [3104, 70]], "atoms_Å": "Zn 0.000 0.000 0.000; Cl -0.048 2.062 -0.145; C 1.245 -2.243 2.016; C 0.961 -2.545 0.557; C 2.204 -2.399 -0.300; O -0.097 -1.755 0.066; H 0.336 -2.336 2.610; H 2.000 -2.917 2.426; H 1.625 -1.219 2.125; H 0.609 -3.582 0.482; H 2.995 -3.080 0.021; H 1.973 -2.603 -1.346; H 2.598 -1.378 -0.226"}}], "notes_on_the_results": {"remarks": ["The dimer is bridged by 2 OiPr."]}, "run_times": ["search over shapes, conformers and spins, with the learned potential OrbMol-v2, 2 runs (13 to 26 atoms): 53 to 265 s each on 4 vCPUs (AMD EPYC).", "PBE0-D3(BJ) relaxations and vibrations, in the DFT code (26 atoms): 651 s on 16 vCPUs (AMD EPYC).", "single points in four functionals, with PBE0's charges and bond orders, in the DFT code (26 atoms): 153 s on 16 vCPUs (AMD EPYC).", "PBE0-D3(BJ) relaxations and vibrations, in the DFT code (13 atoms): 195 s on 4 vCPUs (AMD EPYC).", "single points in four functionals, with PBE0's charges and bond orders, in the DFT code (13 atoms): 109 s on 4 vCPUs (AMD EPYC).", "CCSD(T) in a triple-zeta basis, and MP2 in a quadruple-zeta one, in the DFT code (26 atoms): 49 s on one H200.", "CCSD(T) in a triple-zeta basis, and MP2 in a quadruple-zeta one, in the DFT code (13 atoms): 121 s on 16 vCPUs (AMD EPYC)."]}